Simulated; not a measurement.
{"material": "amorphous Si₀.₈Ti₀.₂O₁.₇₁N₀.₁₉ on GaN", "family": "amorphous insulators on GaN and silicon carbide", "design": {"channel": "GaN", "host": "Si", "guest": "Ti", "share": 0.2, "nitrogen": 0.1}, "what": "one cell of amorphous Si₀.₈Ti₀.₂O₁.₇₁N₀.₁₉", "formula": "Ti8N8O68Si32", "method": "Quenched from the melt with the learned potential PET-MAD, which also gave the vibrations, and relaxed with its cell in r²SCAN (our DFT code). The gap with vibrations is from one snapshot, so its difference from the gap at rest is noisy. A gap is at Γ. It passes over one filled level for every 20 anions, and up to as many empty ones that are spread over fewer than ten atoms. The optical permittivity is from r²SCAN in VASP.", "check_against_measurements": {"summary": "Barriers for holes were compared with 18 photoemission values from three groups, mostly of simple oxides on GaN. A change of insulator within one group's values was 0.63 eV off, against 1.03 eV for predicting no change, but among the metal oxides alone it was hardly better than predicting no change. Barriers for electrons failed the same check (1.6 eV off, no better than no change), and oxynitrides, the interface's own dipole and the other properties are unchecked.", "properties": {"barrier for holes": {"bar": "missed, with an error in a change of 0.63 eV, where 0.5 was allowed and predicting no change gives 1.03", "least_change_taken_as_resolved": "0.65 eV"}}, "failed": {"barrier for electrons": "an error in a change of 1.63 eV, against a bar of 0.50 and 1.60 for predicting no change"}}, "known_limit": "Against 12 measured cases on GaN and SiC, ten of this method's conduction edges were within about 0.8 eV, as often high as low. MgO's was about 3 eV too low, and that of an oxide of Al and Ti 1.5 eV too high. So a change in the barrier for electrons between insulators was no better than predicting none.", "caveats": ["By our own rule, a cell is partly crystallised if its cations' strongest Bragg peak is over half a perfect crystal's. Glassy ones have 0.15 to 0.4 of it, and some lie between.", "The hybrid's gaps of these glasses can miss those of real films by about 2 eV either way. Silica's is 9.9 eV against a measured 8.9 (Afanas'ev and Stesmans, 2000), and MgO's barriers on GaN are 2.3 eV for holes and 0.1 for electrons, against a measured 1.2 and 2.8 (Supardan and colleagues, 2019)."], "quench_ps": 13.8, "partly_crystallised": false, "density_g_cm3": 2.306, "optical_permittivity_zz": 2.539, "gap_ev": {"r2scan": 3.721, "hse06": 4.9, "dielectric_dependent_pbe0": 7.069, "dielectric_dependent_pbe0_with_vibrations": 7.327}, "cations": {"Si": {"anions_around": 4.0, "median_bond_angstrom": 1.628}, "Ti": {"anions_around": 4.5, "median_bond_angstrom": 1.843}}, "largest_force_left_ev_angstrom": 0.045, "structure_from_learned_potential": {"lattice_angstrom": [[12.157, 0.0, 0.0], [0.0, 12.157, 0.0], [0.0, 0.0, 12.157]], "sites_fractional": [["Si", 0.6357, 0.3683, 0.7306], ["O", 0.4182, 0.0646, 0.3339], ["O", 0.8789, 0.3323, 0.5169], ["O", 0.5363, 0.3046, 0.7932], ["O", 0.6609, 0.8034, 0.8361], ["O", 0.9398, 0.3573, 0.8919], ["Si", 0.9707, 0.6981, 0.1429], ["Si", 0.5087, 0.3704, 0.2997], ["O", 0.3173, 0.7573, 0.4718], ["Ti", 0.7266, 0.9221, 0.7671], ["O", 0.0641, 0.5994, 0.9127], ["O", 0.4469, 0.3941, 0.5804], ["Ti", 0.4184, 0.3495, 0.8706], ["Ti", 0.4441, 0.9549, 0.2151], ["O", 0.2021, 0.09, 0.3099], ["O", 0.8763, 0.4562, 0.703], ["O", 0.4384, 0.47, 0.9514], ["Ti", 0.9086, 0.9212, 0.0607], ["O", 0.8906, 0.1246, 0.9188], ["O", 0.6869, 0.8181, 0.4151], ["Si", 0.3118, 0.7804, 0.3428], ["Si", 0.938, 0.645, 0.909], ["O", 0.9129, 0.1956, 0.3493], ["O", 0.4518, 0.4916, 0.3098], ["Si", 0.4322, 0.1156, 0.0168], ["Si", 0.359, 0.9125, 0.9537], ["O", 0.1009, 0.6661, 0.1096], ["N", 0.6043, 0.9473, 0.2193], ["O", 0.2488, 0.8699, 0.8911], ["O", 0.0408, 0.4012, 0.1759], ["O", 0.6828, 0.9034, 0.6284], ["O", 0.7323, 0.3684, 0.8238], ["O", 0.2182, 0.2743, 0.1628], ["O", 0.3966, 0.0221, 0.5477], ["Si", 0.2166, 0.8939, 0.7639], ["Si", 0.1582, 0.5941, 0.0078], ["O", 0.7105, 0.2108, 0.005], ["O", 0.9014, 0.4177, 0.331], ["O", 0.028, 0.962, 0.3586], ["Si", 0.9215, 0.4533, 0.2046], ["Si", 0.3544, 0.5511, 0.2407], ["O", 0.5983, 0.4963, 0.7145], ["Ti", 0.3061, 0.1831, 0.2479], ["O", 0.12, 0.1919, 0.8187], ["N", 0.3445, 0.4335, 0.7554], ["O", 0.4248, 0.8389, 0.3022], ["Si", 0.1969, 0.158, 0.7148], ["Si", 0.4796, 0.0676, 0.4539], ["O", 0.1941, 0.9728, 0.4943], ["O", 0.5486, 0.0481, 0.0358], ["Si", 0.5599, 0.7869, 0.9223], ["Si", 0.6365, 0.9533, 0.0829], ["Si", 0.1301, 0.3084, 0.5425], ["Ti", 0.4542, 0.512, 0.6755], ["O", 0.0572, 0.3844, 0.6239], ["Si", 0.4064, 0.5922, 0.9947], ["N", 0.8052, 0.9966, 0.3268], ["O", 0.4063, 0.2829, 0.2991], ["Si", 0.624, 0.2622, 0.4927], ["Si", 0.9311, 0.9461, 0.2699], ["Si", 0.172, 0.399, 0.1529], ["O", 0.4125, 0.5854, 0.1262], ["Si", 0.3827, 0.7619, 0.5872], ["O", 0.3133, 0.2299, 0.7088], ["O", 0.8225, 0.3969, 0.1335], ["O", 0.7362, 0.1914, 0.2298], ["O", 0.8751, 0.9257, 0.7556], ["O", 0.5079, 0.8025, 0.56], ["O", 0.0896, 0.8565, 0.7489], ["N", 0.7635, 0.9862, 0.0352], ["N", 0.2286, 0.0255, 0.7116], ["O", 0.3011, 0.6618, 0.2885], ["O", 0.3958, 0.643, 0.6411], ["O", 0.461, 0.8654, 0.8816], ["O", 0.4246, 0.2398, 0.9783], ["O", 0.9916, 0.9043, 0.9368], ["Si", 0.9282, 0.3541, 0.6369], ["O", 0.5813, 0.355, 0.1859], ["O", 0.503, 0.6674, 0.9405], ["Ti", 0.7092, 0.2955, 0.131], ["Ti", 0.9735, 0.221, 0.8422], ["O", 0.7205, 0.1824, 0.4437], ["O", 0.5134, 0.1875, 0.5003], ["O", 0.6993, 0.055, 0.8365], ["O", 0.9282, 0.7317, 0.8109], ["O", 0.3776, 0.102, 0.1403], ["O", 0.6628, 0.3086, 0.6132], ["O", 0.2803, 0.6355, 0.9672], ["O", 0.9225, 0.587, 0.2], ["O", 0.1352, 0.1872, 0.598], ["O", 0.2147, 0.866, 0.3096], ["O", 0.3773, 0.8906, 0.0845], ["O", 0.8468, 0.5498, 0.8958], ["O", 0.2488, 0.4701, 0.235], ["Si", 0.3373, 0.3463, 0.643], ["Si", 0.6758, 0.9343, 0.3409], ["O", 0.6057, 0.8305, 0.0394], ["N", 0.5906, 0.9864, 0.4433], ["O", 0.3576, 0.0449, 0.9335], ["N", 0.9322, 0.8234, 0.1952], ["Si", 0.7926, 0.1391, 0.3398], ["O", 0.5953, 0.3556, 0.4012], ["Si", 0.974, 0.8572, 0.8124], ["Si", 0.1603, 0.9759, 0.3663], ["Si", 0.9425, 0.3141, 0.4012], ["Si", 0.283, 0.9725, 0.5925], ["N", 0.3025, 0.8486, 0.6605], ["O", 0.9154, 0.2399, 0.7076], ["O", 0.9083, 0.7112, 0.0224], ["O", 0.1814, 0.4642, 0.0357], ["Si", 0.8472, 0.4343, 0.8322], ["O", 0.2516, 0.3579, 0.5412], ["O", 0.075, 0.3101, 0.4218], ["Si", 0.6137, 0.8704, 0.5194], ["Si", 0.7614, 0.1, 0.9484], ["O", 0.9551, 0.0231, 0.159]]}, "structure_after_r2scan": {"lattice_angstrom": [[11.969, 0.234, 0.093], [0.234, 12.181, -0.16], [0.093, -0.16, 12.264]], "sites_fractional": [["Si", 0.6312, 0.3668, 0.7348], ["O", 0.4165, 0.0651, 0.3359], ["O", 0.8751, 0.3407, 0.5165], ["O", 0.5322, 0.3013, 0.7936], ["O", 0.6624, 0.7982, 0.8305], ["O", 0.934, 0.3603, 0.8924], ["Si", 0.9664, 0.6914, 0.1456], ["Si", 0.5054, 0.3698, 0.3054], ["O", 0.3237, 0.7634, 0.4662], ["Ti", 0.725, 0.9159, 0.7621], ["O", 0.0628, 0.5873, 0.9164], ["O", 0.4467, 0.3928, 0.588], ["Ti", 0.4138, 0.3508, 0.8748], ["Ti", 0.4443, 0.9548, 0.2148], ["O", 0.1988, 0.0973, 0.3176], ["O", 0.8653, 0.4606, 0.7074], ["O", 0.4479, 0.4728, 0.9468], ["Ti", 0.912, 0.9082, 0.0608], ["O", 0.8907, 0.122, 0.9081], ["O", 0.6951, 0.8184, 0.4052], ["Si", 0.3187, 0.7842, 0.3386], ["Si", 0.9372, 0.6426, 0.9112], ["O", 0.9154, 0.1953, 0.3532], ["O", 0.4497, 0.4942, 0.3118], ["Si", 0.4313, 0.1201, 0.0202], ["Si", 0.3568, 0.9199, 0.9551], ["O", 0.0983, 0.6534, 0.1125], ["N", 0.6065, 0.9508, 0.2154], ["O", 0.2491, 0.8768, 0.8895], ["O", 0.0425, 0.4046, 0.1706], ["O", 0.687, 0.9003, 0.6217], ["O", 0.7258, 0.3708, 0.8291], ["O", 0.2216, 0.2735, 0.165], ["O", 0.3933, 0.0259, 0.5477], ["Si", 0.2194, 0.8963, 0.7624], ["Si", 0.1594, 0.5841, 0.0081], ["O", 0.7098, 0.206, 0.006], ["O", 0.9013, 0.4159, 0.3287], ["O", 0.0288, 0.9639, 0.358], ["Si", 0.9177, 0.4502, 0.2033], ["Si", 0.355, 0.5531, 0.238], ["O", 0.5916, 0.4955, 0.7215], ["Ti", 0.3053, 0.1858, 0.2557], ["O", 0.1192, 0.2027, 0.8179], ["N", 0.3371, 0.434, 0.7602], ["O", 0.4342, 0.8353, 0.2963], ["Si", 0.1963, 0.1618, 0.7142], ["Si", 0.477, 0.0691, 0.455], ["O", 0.1913, 0.9743, 0.4959], ["O", 0.5505, 0.0492, 0.0313], ["Si", 0.5623, 0.7881, 0.9207], ["Si", 0.6397, 0.9545, 0.0791], ["Si", 0.1296, 0.3106, 0.5439], ["Ti", 0.4472, 0.513, 0.6814], ["O", 0.0519, 0.3888, 0.625], ["Si", 0.4105, 0.5942, 0.9957], ["N", 0.8068, 0.9978, 0.3247], ["O", 0.4023, 0.2856, 0.3091], ["Si", 0.6196, 0.2627, 0.4964], ["Si", 0.9341, 0.9425, 0.2693], ["Si", 0.1761, 0.3985, 0.1502], ["O", 0.4179, 0.5836, 0.1255], ["Si", 0.3892, 0.7619, 0.5802], ["O", 0.3145, 0.2286, 0.7076], ["O", 0.8208, 0.3915, 0.1338], ["O", 0.7409, 0.1908, 0.2313], ["O", 0.8758, 0.9159, 0.7543], ["O", 0.5162, 0.7976, 0.5526], ["O", 0.0949, 0.8509, 0.7462], ["N", 0.7692, 0.9831, 0.0317], ["N", 0.2237, 0.0273, 0.7119], ["O", 0.2988, 0.6668, 0.2842], ["O", 0.3968, 0.6426, 0.6314], ["O", 0.463, 0.8712, 0.8827], ["O", 0.4229, 0.2442, 0.9827], ["O", 0.9942, 0.8979, 0.9347], ["Si", 0.9218, 0.3593, 0.637], ["O", 0.5772, 0.3494, 0.1908], ["O", 0.5021, 0.6724, 0.9415], ["Ti", 0.7093, 0.2907, 0.1327], ["Ti", 0.9681, 0.2238, 0.8377], ["O", 0.7193, 0.1813, 0.4453], ["O", 0.5095, 0.1888, 0.5029], ["O", 0.6974, 0.0481, 0.8365], ["O", 0.9352, 0.7247, 0.8121], ["O", 0.3824, 0.1068, 0.1455], ["O", 0.6609, 0.3075, 0.6162], ["O", 0.2797, 0.6319, 0.97], ["O", 0.9108, 0.5836, 0.1955], ["O", 0.1366, 0.1903, 0.5976], ["O", 0.2237, 0.8759, 0.3065], ["O", 0.3758, 0.8967, 0.084], ["O", 0.8396, 0.5551, 0.9007], ["O", 0.2496, 0.4743, 0.2295], ["Si", 0.3351, 0.3459, 0.6482], ["Si", 0.6781, 0.9353, 0.3363], ["O", 0.6109, 0.8315, 0.0354], ["N", 0.5899, 0.9844, 0.4413], ["O", 0.3521, 0.052, 0.9401], ["N", 0.9313, 0.8175, 0.2002], ["Si", 0.7951, 0.1395, 0.3411], ["O", 0.5914, 0.3555, 0.4064], ["Si", 0.9777, 0.8498, 0.8112], ["Si", 0.1612, 0.9824, 0.3687], ["Si", 0.9422, 0.3156, 0.4022], ["Si", 0.2814, 0.9733, 0.592], ["N", 0.3093, 0.8513, 0.6579], ["O", 0.9114, 0.2457, 0.7043], ["O", 0.9092, 0.7151, 0.0242], ["O", 0.1912, 0.4546, 0.0311], ["Si", 0.8391, 0.4384, 0.8358], ["O", 0.2517, 0.3584, 0.5458], ["O", 0.0766, 0.3114, 0.4237], ["Si", 0.6195, 0.8682, 0.5125], ["Si", 0.7633, 0.0942, 0.9449], ["O", 0.9614, 0.0105, 0.1565]]}, "run_times": ["r²SCAN and HSE06 on the channel's crystal in our DFT code (4 atoms): 11 s on 16 vCPUs (Intel Xeon).", "melt, quench and vibrations of the glass with PET-MAD, 6 runs (116 atoms): 2,561 to 2,648 s each on 4 vCPUs (AMD EPYC).", "r²SCAN relaxation of the glass in our DFT code, 6 runs (116 atoms): 139 to 370 s each on 16 vCPUs (Intel Xeon).", "levels of the glass in our DFT code, once with HSE06 and twice with dielectric-dependent PBE0, 6 runs (116 atoms): 276 to 743 s each on 16 vCPUs (Intel Xeon).", "melt and quench of the insulator on the channel with PET-MAD, 10 runs (293 atoms): 1,291 to 1,917 s each on 16 vCPUs (AMD EPYC).", "r²SCAN relaxation of the stack in our DFT code, 10 runs (383 atoms): 538 to 1,425 s each on 16 vCPUs (Intel Xeon)."]}